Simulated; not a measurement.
{"formula": "AuSnTe4", "space_group": "P2/m", "property": "Mössbauer parameters", "of": {"nucleus": "119Sn"}, "method": {"name": "r²SCAN+rVV10", "program": "dft", "known_error": "In our tests its isomer shifts missed 27 measured ones by 0.12 mm/s on average, and its splittings were typically a quarter off, and too large for tin(II)."}, "notes": ["The parameters are for atoms at rest. Velocities are for the γ ray of 23.87 keV. The splitting has the sign of eQVzz, for the excited level's tabulated quadrupole moment Q of −132 mb (Stone, IAEA, INDC(NDS)-0833, 2021).", "The isomer shift is against CaSnO₃ or SnO₂, from the density at the nucleus by a straight line that is fitted to the measured shifts of 27 sites. How well it ranks similar crystals hasn't been tested.", "Spin–orbit coupling is left out, which can move the gradients at and beside Au, Sn and Te. In our tests it moved some heavy elements' by next to nothing, and Bi's in Bi₂Se₃ by over half.", "Where the asymmetry is near 1, the signs and Vzz's axis say little."], "structure": {"cell": {"a": 5.892, "b": 4.083, "c": 8.256, "beta": 104.88}, "sites": [["Au", "1a", 0, 0, 0], ["Sn", "1h", 0.5, 0.5, 0.5], ["Te", "2m", 0.2038, 0, 0.6285], ["Te", "2n", 0.2867, 0.5, 0.1298]], "relaxed_in": "r²SCAN+rVV10", "starting_structure": "a calculated one from the Alexandria database"}, "values": {"sites": {"Sn": {"isomer_shift_mm_per_s": 2.64, "quadrupole_splitting_mm_per_s": 0.24, "Vzz_1e21_V_per_m2": 2.5, "asymmetry": 0.98}}}, "ground_state": {"method": "r²SCAN+rVV10", "program": "dft", "energy_above_hull_meV_per_atom": 78, "magnetic_order": "none"}, "notes_on_the_results": {"notes": ["At Sn the asymmetry is so near 1 that the quadrupole splitting and Vzz have no sign.", "By Löwdin's projections, Sn's valence shell holds 1.64 s and 2.18 p electrons, of which the p orbital along the axis of Vzz holds 0.71 electrons, and the two across it 0.73 each on average. These counts move charge from anions to cations, so they compare only between sites with like neighbours, and to about 0.03 electron. In our tests an imbalance of under 0.2 electron followed the gradient poorly. In a few test crystals an s electron was worth about +3.6 mm/s of shift, and a p electron −0.4."]}, "run_times": {"this_property": ["r²SCAN+rVV10 single point with electric field gradients, 2 runs (6 atoms): 14 s (968 k-points) and 27 s (2,100 k-points) on 16 vCPUs (AMD EPYC).", "r²SCAN+rVV10 single point (6 atoms, 480 k-points): 17 s on 16 vCPUs (AMD EPYC).", "Together these used 15 vCPU-minutes."]}}